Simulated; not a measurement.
{"formula": "NiGaCr4S8", "space_group": "F-43m", "property": "relaxed structure and formation energy", "method": {"name": "r²SCAN", "program": "dft", "known_error": "On compounds other than oxides and halides in our tests, it missed measured formation enthalpies by 0.06 eV per atom and volumes by 1.6% on average. Its competing phases and elements may have used any of our builds. Put on one zero, their energies agreed within 0.13 meV per atom in nine of ten, but about one magnetic run in fifty ended in another state."}, "notes": ["A learned potential took the relaxation's first steps, and DFT finished it. No distortion of lower symmetry was looked for, except any that an order of spins or orbitals brings, so the crystal may be unstable against one.", "The hull is built from a list of measured and predicted phases of these elements, in the same method. Most of those were relaxed by a learned potential and then loosely by DFT, which in a few left the potential's cell as it was.", "In our tests the cohesive energies of 22 transition metals missed by 0.4 eV per atom on average, and a compound carries its elements' errors in proportion.", "A label such as S1 counts that element's sites, in the structure's order.", "Our list of phases has no other structure of this formula, so none was compared.", "Its gap is called direct or indirect in the zone of the magnetic cell, which is twice as large as the crystal's primitive cell and folds its bands.", "r²SCAN's large moments can open a gap in a chalcogenide or pnictide of Fe, Co or Ni that is really a metal, as FeSe is, though a real gap may also be over twice as wide.", "r²SCAN can choose the wrong magnetic order, or give one to a crystal that really has none."], "values": {"formation_energy_eV_per_atom": -0.976, "energy_above_hull_meV_per_atom": 0, "cohesive_energy_eV_per_atom": 4.2, "band_gap_eV": 0.66, "gap_is_direct": false, "least_direct_gap_eV": 0.69, "density_g_per_cm3": 4.07, "volume_Å3_per_atom": 17.28, "magnetic_order": "antiferromagnetic", "kind_of_order_is_decided_in_this_method": true, "net_moment_μB_per_formula_unit": 0.0, "dimensions_of_bonding": 3, "is_polar": false, "nearest_neighbours_Å": {"Ni–S": 2.23, "Ga–S": 2.3, "Cr–S": 2.37}, "neighbours": {"Ni": "4 S at 2.23 Å [NiS₄ tetrahedron]", "Ga": "4 S at 2.30 Å [GaS₄ tetrahedron]", "Cr": "6 S (3 at 2.37 and 3 at 2.45 Å) [CrS₆ octahedron, angles 83 to 93°]", "S1": "1 Ga at 2.30 Å and 3 Cr at 2.45 Å", "S2": "1 Ni at 2.23 Å and 3 Cr at 2.37 Å"}, "shortest_distances_of_other_pairs_Å": {"Cr–Cr": 3.34}, "lowest_mixture_of_other_formulas": [{"formula": "NiCr2S4", "space_group": "I4_1md", "share_of_atoms": 0.368, "formation_energy_eV_per_atom": -0.9, "structure_is_from": "our own calculations"}, {"formula": "Cr2S3", "space_group": "R-3", "share_of_atoms": 0.301, "formation_energy_eV_per_atom": -1.044, "structure_is_from": "the Materials Project"}, {"formula": "GaCrS3", "space_group": "Pnma", "share_of_atoms": 0.301, "formation_energy_eV_per_atom": -0.949, "structure_is_by_analogy": true}, {"formula": "Ni5Ga3", "space_group": "Cmmm", "share_of_atoms": 0.03, "formation_energy_eV_per_atom": -0.359, "structure_is_from": "the Materials Project"}], "energy_above_that_mixture_meV_per_atom": -34}, "structure": {"cell": {"a": 9.891}, "sites": [["Ni", "4a", 0, 0, 0], ["Ga", "4c", 0.25, 0.25, 0.25], ["Cr", "16e", 0.6306, 0.6306, 0.6306], ["S", "16e", 0.384, 0.384, 0.384], ["S", "16e", 0.87, 0.87, 0.87]], "relaxed_in": "r²SCAN", "before_relaxation": {"source": "a guess, made by putting other elements into another crystal's structure, and relaxing or resizing it with learned potentials", "space_group": "F-43m", "cell": {"a": 9.9}, "sites": [["Ni", "4a", 0, 0, 0], ["Ga", "4c", 0.25, 0.25, 0.25], ["Cr", "16e", 0.6287, 0.6287, 0.6287], ["S", "16e", 0.3833, 0.3833, 0.3833], ["S", "16e", 0.8687, 0.8687, 0.8687]]}}, "notes_on_the_results": {"notes": ["Through its 4 S, Ni shares corners with 12 Cr. Through its 4 S, Ga shares corners with 12 Cr. Through its 6 S, Cr shares edges with 6 Cr, and corners with 3 Ni and 3 Ga.", "The formation energy is relative to ferromagnetic fcc Ni, α-Ga, antiferromagnetic bcc Cr and orthorhombic S₈.", "The NiCr₂S₄ in the mixture lies 10 meV per atom below a measured form, which is in space group C2/m (COD 1008079).", "The relaxed crystal is itself among the listed phases, one built by analogy with a form of CuGaCr₄S₈.", "In its magnetic order, a distortion strains the crystal by up to 2.0% and shifts atoms by up to 0.08 Å, which is averaged out in the structure that is given. Before that averaging, Cr has 6 S at 2.36 to 2.46 Å."]}, "run_times": {"relaxation_and_ground_state": ["The learned potential PET-OMat, first guess at the structure, which DFT may not use (14 atoms): 10 s on 4 vCPUs (AMD EPYC).", "r²SCAN single point, 5 runs (14 atoms, spin-polarised): from 18 s (5×5×5 k-mesh, light settings) to 65 s (7×7×7 k-mesh) on 4 vCPUs (AMD EPYC), summing to 2.6 min.", "r²SCAN single point, 2 runs (28 atoms, 64 k-points, spin-polarised, light settings): 24 to 32 s each on 16 vCPUs (AMD EPYC).", "r²SCAN relaxation, 2 runs (spin-polarised, 5 steps): 58 s (14 atoms, 6×6×6 k-mesh) and 3.6 min (28 atoms, 96 k-points) on 16 vCPUs (AMD EPYC).", "r²SCAN single point, 4 runs (14 atoms, 5×5×5 k-mesh, light settings): from 9 s to 33 s (spin-polarised) on 4 vCPUs (AMD EPYC), summing to 90 s.", "r²SCAN single point, 9 runs (28 atoms, spin-polarised): from 12 s (64 k-points, light settings) to 62 s (245 k-points) on 16 vCPUs (AMD EPYC), summing to 4.1 min.", "r²SCAN relaxation, 3 runs (spin-polarised): from 40 s (28 atoms, 36 k-points, 7 steps) to 91 s (28 atoms, 96 k-points, 6 steps) on 16 vCPUs (AMD EPYC), summing to 2.9 min.", "r²SCAN single point with band energies, 5 runs (28 atoms, 96 k-points, spin-polarised): from 24 s (bands at 4 k-points) to 55 s (bands at 40 k-points) on 16 vCPUs (AMD EPYC), summing to 2.8 min.", "Together these used 4.3 vCPU-hours."]}}